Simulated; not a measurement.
{"formula": "SrPb5Br12", "space_group": "C2/m", "property": "band gap", "method": {"name": "HSE06, without phonons or spin–orbit coupling, but for the values that name the coupling", "program": "dft", "known_error": "In our tests on ten halides of Tl or Pb, HSE06 without spin–orbit coupling missed the measured gap by 0.3 eV on average, either way."}, "notes": ["Whether the gap is direct is left open, since the calculated cell is nearly 3 copies of a smaller one, whose bands it folds together.", "The change that spin–orbit coupling makes to the gap is from HSE06 made self-consistent with it.", "In our tests on five halides of Tl or Pb, HSE06's gap with the coupling was 0.4 to 1.0 eV narrower than the measured one."], "values": {"band_gap_eV": 3.4, "gap_type": null, "least_direct_gap_eV": null, "band_gap_with_spin_orbit_eV": 2.84}, "structure": {"cell": {"a": 7.703, "b": 13.342, "c": 12.635, "beta": 101.73}, "sites": [["Sr", "2a", 0, 0, 0], ["Pb", "2d", 0, 0.5, 0.5], ["Pb", "4g", 0, 0.3333, 0], ["Pb", "4h", 0, 0.1669, 0.5], ["Br", "4i", 0.1224, 0, 0.3672], ["Br", "4i", 0.2902, 0, 0.8686], ["Br", "8j", 0.2108, 0.1671, 0.1314], ["Br", "8j", 0.1225, 0.3333, 0.3675]], "relaxed_in": "r²SCAN+rVV10", "starting_structure": "a calculated one from the Alexandria database"}, "ground_state": {"method": "r²SCAN+rVV10", "program": "dft", "energy_above_hull_meV_per_atom": 42, "band_gap_eV": 2.91, "band_gap_with_spin_orbit_eV": 2.36, "magnetic_order": "none"}, "run_times": {"this_property": ["HSE06 single point with band energies (18 atoms, 18 k-points, bands at 6 k-points): 40 s on 32 vCPUs (Intel Xeon).", "HSE06 single point with band energies (18 atoms, 9 k-points, bands at 3 k-points): 19 s on 16 vCPUs (Intel Xeon).", "HSE06+SOC single point with band energies (18 atoms, 9 k-points, bands at 3 k-points): 2.2 min on 32 vCPUs (Intel Xeon).", "Together these used 96 vCPU-minutes."]}}